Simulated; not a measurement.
{"formula": "Mg2Pd5", "space_group": "C2/c", "property": "optical response and colour of a metal", "method": {"name": "r²SCAN", "program": "dft", "known_error": "In our tests on 21 metals, its reflectance near 633 nm missed the measured one by 4 percentage points in the median, but by 19 to 28 in copper, TiN and AuAl₂, and in an earlier test by 38 in VN."}, "notes": ["The spectrum is that of independent particles, without local fields or spin–orbit coupling. The free electrons' damping isn't calculated, but taken as 0.1 eV. The transitions between bands are smeared by 0.1 eV, and their lifetimes, which would smooth peaks and dips, are left out.", "A reflectance is a flat surface's at normal incidence, and the colour is that of its mirror reflection in daylight. They and ε are means over polarisations. The film is free-standing and has that mean ε, and the sunlight is AM1.5G. The sphere is far smaller than the wavelength, and a value for a range is a mean over photon energy.", "The lowest plasmon is taken as the first energy at which ε₁ rises through zero with an ε₂ under 2, or under 5 if that zero is sharp."], "structure": {"cell": {"a": 12.483, "b": 4.721, "c": 7.297, "beta": 94.51}, "sites": [["Mg", "8f", 0.0789, 0.191, 0.1038], ["Pd", "4e", 0, 0.6915, 0.25], ["Pd", "8f", 0.1397, 0.3172, 0.4601], ["Pd", "8f", 0.2142, 0.1769, 0.8182]], "relaxed_in": "r²SCAN", "starting_structure": "a calculated one from the Alexandria database"}, "values": {"unscreened_plasma_energy_of_free_electrons_eV": 4.12, "least_unscreened_plasma_energy_over_polarisations_eV": 3.71, "polarisation_of_plasmon_and_onset": "in the direction in which the crystal conducts best", "lowest_plasmon_eV": null, "interband_onset_eV": null, "reflectance_percent": {"450 nm": 56, "550 nm": 60, "633 nm": 62, "650 nm": 62}, "permittivity_at_633_nm": {"ε1": -7.4, "ε2": 20}, "interband_ε2": {"0.5 eV": 62, "0.75 eV": 47, "1 eV": 38, "1.25 eV": 30, "1.5 eV": 26, "2 eV": 19, "3 eV": 10, "5 eV": 5.2}, "plasmonic_quality_−ε1/ε2_at_633_nm": 0.37, "colour_CIELAB": {"L*": 82, "a*": 0, "b*": 3, "C*": 3}, "sunlight_absorbed_by_an_opaque_piece_percent": 36, "daylight_through_a_10_nm_film_percent": 25, "width_of_hyperbolic_range_eV": 0.0, "absorption_of_a_small_sphere_in_water_um2_per_um3": {"400 to 700 nm": 19, "700 to 1350 nm": 4.9}, "mean_interband_ε2_from_800_to_2500_nm": 39}, "ground_state": {"method": "r²SCAN", "program": "dft", "energy_above_hull_meV_per_atom": 29, "magnetic_order": "none"}, "notes_on_the_results": {"notes": ["The free electrons' plasma energy is 4.12 eV (4.3 at 47° from c, 4.3 along b and 3.7 at 43° from a). The plasmon is given for light polarised in the direction in which the crystal conducts best. That polarisation's ε₁ first rises through zero at 6.85 eV, but with an ε₂ of 2.1 that is too damped to count as a plasmon. With such a loss a zero counts only if its width is under a fifth of its energy, and this one's width is 2.39 eV. That polarisation has no plasmon up to 24 eV.", "For light polarised in the direction in which the crystal conducts best, the ε₂ of the transitions between bands is already over 1 at 0.3 eV, the lowest energy that is looked at, so no onset is given.", "At 633 nm, depending on the polarisation, the reflectance runs from 60 to 63%, a contrast of 4 points by the unrounded values.", "The absorption of a small sphere of it in water has no strong, clear peak between 0.5 and 5 eV, but rises to 98 μm² per μm³ by 5 eV. The sphere's plasmon needs ε₁ near −3.5 and a small ε₂.", "From 6.84 eV to 7.08 eV, ε₁ is negative for one polarisation and positive for another. But to count as hyperbolic it has to be larger in size than ε₂ in both, and no such range is 0.05 eV wide. Within that stretch it comes nearest at 6.99 eV, where ε is −0.20 + 1.9i along b and 0.23 + 2.1i at 18° from c."]}, "run_times": {"this_property": ["r²SCAN single point with independent-particle optics (14 atoms, 288 k-points, 144-point k-mesh for the optics, 227 bands, k·p interpolation between the k-points): 87 s on 16 vCPUs (AMD EPYC)."]}}